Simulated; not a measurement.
{"formula": "ThS2", "space_group": "Pnma", "property": "Seebeck coefficient against doping and temperature", "of": {"carriers": "electrons"}, "method": {"name": "Boltzmann equation at a constant relaxation time, on r²SCAN's bands with spin–orbit coupling", "program": "The DFT code and BoltzTraP2 26.3.1", "known_error": "In our only tests with gaps over 1 eV in r²SCAN, on three oxides and TiCoSb, whose gaps reach 2.2 eV, it fell short of all 14 measured coefficients, typically by a third. Our checks add no k-points between the lines that a note describes, so a value can occasionally be off by several times what they show, above all where many bands cross near an edge, as in a supercell."}, "notes": ["Each mass is that of one parabolic band with as many electrons and the same conductivity or Seebeck coefficient.", "The values without an axis are for grains of all orientations side by side.", "While one sign of carrier conducts, the coefficient depends on how the relaxation time changes with energy, and not on its length. The second set of values has scattering in proportion to the density of states, which in doped crystals missed measurements by more, nearly always falling short, and sometimes had the wrong sign.", "The highest power factor is sought among the dopings of 10¹⁷ to 10²¹ per cm³ that give the coefficient the carriers' own sign, and leave the Fermi level within 0.5 eV of the gap.", "Doping only moves the Fermi level in the static crystal's bands, which is crude at 10²¹ per cm³. Phonon drag and polarons are left out, and whether the crystal can be so doped or so heated isn't calculated.", "The remaining notes are on the crystal's structure and ground state.", "A real form can lie above another if it is made at high pressure or temperature. DFT can also misrank two forms, as r²SCAN puts rutile above anatase, and hcp Co above bcc.", "The gap in r²SCAN is typically 20 to 30% too narrow, by our tests."], "structure": {"cell": {"a": 7.287, "b": 4.31, "c": 8.648}, "sites": [["Th", "4c", 0.2499, 0.25, 0.1163], ["S", "4c", 0.3605, 0.25, 0.4287], ["S", "4c", 0.4729, 0.25, 0.8354]], "relaxed_in": "r²SCAN", "starting_structure": "a measured one from the Crystallography Open Database"}, "values": {"net_doping_per_cm3": [1e+18, 1e+19, 1e+20, 1e+21], "seebeck_coefficient_microvolt_per_K": {"300 K": [-465, -270, -102, -24], "600 K": [-552, -355, -169, -46], "900 K": [-603, -406, -215, -68]}, "seebeck_coefficient_with_scattering_by_density_of_states_microvolt_per_K": {"300 K": [-422, -229, -72, -6], "600 K": [-506, -310, -127, -12], "900 K": [-553, -356, -166, -20]}, "seebeck_coefficient_by_axis_microvolt_per_K": {"a": {"300 K": [-463, -268, -100, -25], "600 K": [-549, -352, -165, -47], "900 K": [-599, -402, -211, -67]}, "b": {"300 K": [-472, -277, -109, -29], "600 K": [-564, -367, -180, -57], "900 K": [-618, -422, -230, -85]}, "c": {"300 K": [-462, -267, -99, -19], "600 K": [-548, -351, -165, -36], "900 K": [-597, -400, -208, -52]}}, "conductivity_over_relaxation_time_1e18_per_ohm_m_s": {"300 K": [0.036, 0.36, 3.5, 27], "600 K": [0.035, 0.35, 3.4, 26], "900 K": [0.033, 0.33, 3.2, 25]}, "conductivity_over_relaxation_time_by_axis_1e18_per_ohm_m_s": {"a": {"300 K": [0.04, 0.4, 3.9, 27], "600 K": [0.038, 0.38, 3.7, 27], "900 K": [0.036, 0.35, 3.4, 26]}, "b": {"300 K": [0.024, 0.24, 2.5, 25], "600 K": [0.025, 0.25, 2.6, 25], "900 K": [0.026, 0.26, 2.6, 24]}, "c": {"300 K": [0.043, 0.43, 4.1, 28], "600 K": [0.04, 0.4, 3.9, 27], "900 K": [0.038, 0.37, 3.6, 25]}}, "undoped_seebeck_coefficient_microvolt_per_K": {"600 K": null, "900 K": -7}, "undoped_seebeck_coefficient_with_scattering_by_density_of_states_microvolt_per_K": {"600 K": -160, "900 K": -297}, "undoped_seebeck_coefficient_by_axis_microvolt_per_K": {"a": {"600 K": -199, "900 K": -93}, "b": {"600 K": 219, "900 K": 145}, "c": {"600 K": null, "900 K": null}}, "undoped_conductivity_over_relaxation_time_1e18_per_ohm_m_s": {"600 K": 7.9e-06, "900 K": 0.0013}, "undoped_conductivity_over_relaxation_time_by_axis_1e18_per_ohm_m_s": {"a": {"600 K": 7.6e-06, "900 K": 0.0013}, "b": {"600 K": 6.9e-06, "900 K": 0.0011}, "c": {"600 K": 9.3e-06, "900 K": 0.0014}}, "undoped_carriers_of_each_sign_per_cm3": {"600 K": 120000000000000.0, "900 K": 2e+16}, "fermi_level_above_the_conduction_band_bottom_eV": {"300 K": [-0.07, -0.01, 0.09, 0.41], "600 K": [-0.21, -0.08, 0.07, 0.4], "900 K": [-0.36, -0.18, 0.03, 0.38]}, "conductivity_mass_in_electron_masses": {"300 K": [0.79, 0.79, 0.81, 1.0], "600 K": [0.81, 0.82, 0.83, 1.1], "900 K": [0.86, 0.86, 0.88, 1.1]}, "seebeck_mass_in_electron_masses": {"300 K": [0.8, 0.8, 0.79, 0.8], "600 K": [0.79, 0.79, 0.79, 0.78], "900 K": [0.79, 0.79, 0.78, 0.77]}, "highest_power_factor_over_relaxation_time_1e10_W_per_m_K2_s": {"300 K": 3.8, "600 K": 9.8, "900 K": 17}, "doping_at_that_power_factor_per_cm3": {"300 K": 6e+19, "600 K": 1e+20, "900 K": 2e+20}, "seebeck_coefficient_at_that_power_factor_microvolt_per_K": {"300 K": -138, "600 K": -144, "900 K": -149}, "gap_of_these_bands_eV": 1.35}, "ground_state": {"method": "r²SCAN", "program": "dft", "energy_above_hull_meV_per_atom": 13, "magnetic_order": "none"}, "notes_on_the_results": {"notes": ["The bands have a gap of 1.35 eV, against a gap of 1.42 eV without spin–orbit coupling. r²SCAN puts empty f bands too low and filled ones too high, so these results would be unreliable if the narrow f bands of Th lay near a band edge, which this calculation doesn't tell.", "Within 0.3 eV of their bottom, the conduction bands have minima at Γ (one valley).", "The sums count the calculated bands' states within 1.2 eV of the band edges, with BoltzTraP2's limit on the Fermi function's argument (fd._FD_XMAX) set to 60. For the second set, our script finds the mean squared velocity at each energy in bins of 0.005 meV, on up to eight randomly shifted k-meshes.", "BoltzTraP2 interpolated the bands from 478 k-points that symmetry leaves distinct, and misses further points near the edges by about 1 meV. The crystal's lattice planes lie up to 8.6 Å apart, so each k-point near a band edge was put on a line of 12 across the zone, at right angles to those planes. As a check, the sums were repeated with lines of half as many, and with a Fourier series that is smoother from one line to the next, each time with other random shifts. That changes the given tables of Seebeck coefficients and conductivities by 5% or less, with a coefficient's size taken as at least 86 μV/K and at most 500. Any that it changes by over 5%, or doesn't give, is null, as is an axis's coefficient wherever its conductivity is. So is any mass or power factor that rests on one, or itself changes by over 10%, or whose best doping isn't settled.", "The undoped values hang on the gap, and the coefficient above all on the assumption that electrons and holes have the same relaxation time. At 600 and 900 K they hold only for a perfect crystal, since a real one's defects can outnumber so few carriers. At 300 K so few carriers cross the gap that they aren't given.", "The remaining notes are on the crystal's structure and ground state.", "The crystal lies 13 meV per atom above another structure of this formula, one from Alexandria in space group Fm-3m."]}, "run_times": {"this_property": ["r²SCAN+SOC single point with band energies, 3 runs (12 atoms, 32 k-points): from 17 s (bands at 36 k-points) to 33 s (bands at 97 k-points) on 16 vCPUs (AMD EPYC), summing to 80 s.", "r²SCAN+SOC single point with band energies, 2 runs (12 atoms, 32 k-points, bands at 152 k-points): 49 s to 3.0 min each on 16 vCPUs (Intel Xeon).", "BoltzTraP2, band interpolation and Boltzmann transport, 3 runs (12 atoms, 9 bands): from 10 s (347 irreducible k-points) to 12 s (478 irreducible k-points) on 4 vCPUs (AMD EPYC), summing to 32 s.", "BoltzTraP2, band interpolation and search for valleys (12 atoms, 9 bands, 180 irreducible k-points): 2 s on 4 vCPUs (AMD EPYC).", "Together these used 84 vCPU-minutes."]}}